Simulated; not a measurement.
{"fragment": "CH3", "formula": "CH3", "face": "Ni(111)", "about": "Part of a network of reactions for the thermal atomic layer deposition of Ni on itself. The slab was cut from the crystal at rev-vdW-DF2's lattice (a = 3.497 Å), and is 6.1 Å thick, with its lowest 50% of atoms held. It's a magnet in rev-vdW-DF2, with up to 0.7 μB on an atom, and the learned potentials that proposed its structures take no spin. In rev-vdW-DF2's tests of this slab with Cl, CO and an adatom, a finer k-mesh than the energies' moved an energy of adsorption by up to 0.01 eV (0.8%), a wider cell (where the site was the same) by 0.007 eV (0.4%), and more held layers by 0.01 eV (0.6%), where the percentages are of those energies' mean size. r²SCAN+rVV10 makes the clean slab a stronger magnet than rev-vdW-DF2 does (0.81 μB an atom against 0.65), and can stand apart on it: counted from CH₄ and H₂, it puts a C atom 0.48 eV higher, against at most 0.13 on the pure metals without spin.", "method": "Plane-wave PAW DFT. rev-vdW-DF2 made the structures and vibrations, from starts that learned potentials proposed, and r²SCAN+rVV10, optB88-vdW and RPBE are single points on those structures. optB88-vdW is close kin to rev-vdW-DF2, so their agreement shows little, and RPBE has no dispersion, so it binds large fragments too weakly. A star marks what is adsorbed. Each fragment is alone in its cell on a clean face, where a film that grows is crowded and rough. Energies are electronic, with no zero-point energy unless they say so. The slab is Ni64, with its lowest 32 atoms held, in a cell of 0.85 nm² by 22.5 Å, with a dipole correction. Its k-mesh is 2×2 shifted for structures and 3×3 shifted for energies, which are extrapolated from a Gaussian smearing of 0.2 eV. Each energy had a search for lower electronic states. rev-vdW-DF2's also tested for a magnet, and the other methods have spin only where it found one. Free molecules and solids were relaxed in rev-vdW-DF2 too, in cells and meshes of their own, and each method has one cutoff for them and the slab. Atoms count as bonded within 1.22 times the sum of their covalent radii plus 0.1 Å, and hollows of different stacking aren't told apart. Wavenumbers are with the slab held still, so by the reduced mass the stretch of a bond to one of its atoms is too low, by up to about half where that atom is much the lighter.", "search": "The learned potential PET-MAD relaxed 32 starts, which were made by docking it at random sites. It then tried 16 changes to the lowest. Another learned potential relaxed 96 more starts. DFT relaxed 3 of the proposed structures.", "known_errors": ["Against 9 binding energies of H, O and small molecules on Ru, Rh and Ir, derived from measurements, the mean absolute error was 0.33 eV (29% of the mean size) in rev-vdW-DF2, 0.49 (43%) in r²SCAN+rVV10, 0.33 (29%) in optB88-vdW and 0.29 (25%) in RPBE. In rev-vdW-DF2, all of them were too strong. RPBE's error is mostly that of NH₃ and two alkanes, which it binds too weakly or not at all. In rev-vdW-DF2, 7 differences between them of over 0.2 eV (0.61 on average) were 25% off, and 100% had the right sign. So rev-vdW-DF2 missed our pass mark (0.2 eV and 25%, with differences under 50% off and 85% right in sign). Trends between faces are barely tested. No measured case had a halogen, a precursor or a large ligand, or was on Mo or a compound.", "A random 75 early fragments were searched again, about three times as hard and from another seed. In rev-vdW-DF2 that found a state over 0.1 eV lower (3% of a mean formation energy) in 6 of them, by at most 0.8 eV. The larger ones among them had had about 50 to 65 starts on PET-MAD, where later ones have 112."], "adsorption_energy_eV": {"reaction": "CH3(g) → CH3*", "unpaired_electrons_in_the_gas": 1, "rev-vdW-DF2": -2.19, "r²SCAN+rVV10": -2.16, "optB88-vdW": -2.07, "RPBE": -1.49, "range": "0.70 eV, 35% of their mean size (0.12 eV without RPBE)", "signs": "agree"}, "formation_energy_eV": {"reaction": "CH4(g) → CH3* + 0.5 H2(g)", "rev-vdW-DF2": 0.27, "r²SCAN+rVV10": 0.19, "optB88-vdW": 0.34, "RPBE": 0.88, "range": "0.69 eV, 164% of their mean size (0.15 eV without RPBE)", "signs": "agree"}, "desorption": {"about": "Whole, by detailed balance with an ideal gas, assuming that every collision sticks with no barrier, on 15 sites a nm². It may react sooner. The adsorbate's atoms vibrate harmonically on a rigid slab, with imaginary modes and those under 50 cm⁻¹ raised to that, which understates the entropy of what is loosely bound.", "°C": [200, 300, 400], "rev-vdW-DF2_zero_point_change_on_adsorbing_eV": 0.09, "free_energy_of_adsorption_at_10_Pa_eV": {"rev-vdW-DF2": [-0.96, -0.72, -0.48], "r²SCAN+rVV10": [-0.94, -0.69, -0.45], "optB88-vdW": [-0.85, -0.61, -0.36], "RPBE": [-0.27, -0.03, 0.21]}, "log10_rate_constant_per_s": {"rev-vdW-DF2": [-6.0, -2.0, 0.7], "r²SCAN+rVV10": [-5.6, -1.8, 0.9], "optB88-vdW": [-4.7, -1.0, 1.5], "RPBE": [1.4, 4.0, 5.8], "range": [7.4, 6.0, 5.1], "range_without_RPBE": [1.3, 1.0, 0.8]}}, "in_rev-vdW-DF2": {"bonded": "C to 3 Ni", "bonds_to_the_slab_Å": {"C1–Ni(s)": [2.09, 2.1, 2.1]}, "own_bonds_Å": {"C1–H2": 1.12, "C1–H3": 1.12, "C1–H4": 1.12}, "bader_charge_e": -0.28, "bader_charges_e": {"C1": -0.4, "H2": 0.04, "H3": 0.04, "H4": 0.04}, "work_function_eV": {"clean": 5.33, "with_it": 4.89}, "d_band_centre_of_the_bonded_atoms_when_clean_eV": -1.46, "moment_of_the_cell_μB": {"clean": 41.45, "with_it": 40.86}, "largest_move_of_a_slab_atom_Å": 0.06, "wavenumbers_cm-1": "222 227 353 400 477 479 1177 1291 1292 2726 2779 2781", "poses_and_their_eV_above_it_on_the_structures_mesh": [["C to 3 Ni", 0.0], ["C to 3 Ni", 0.04], ["C to 1 Ni", 0.34]], "structure_Å": "C1 0.00 0.00 1.58; H2 -0.89 0.52 2.01; H3 0.89 0.52 2.02; H4 0.00 -1.03 2.02; Ni(s) 1.25 0.72 0.06; Ni(s) 0.00 -1.44 0.06; Ni(s) -1.25 0.72 0.05"}, "run_times": ["a search for a fragment's poses with the learned potential PET-MAD (68 atoms): 181 s on 16 vCPUs (Intel Xeon).", "relaxations with a learned potential, and not DFT (68 atoms): 5 s on one shared H100.", "rev-vdW-DF2 relaxation of a slab, 4 runs (64 to 68 atoms): 78 to 271 s each on 16 vCPUs (AMD EPYC).", "rev-vdW-DF2 single point on a slab, with a search for lower electronic states, 3 runs (64 to 68 atoms): 145 to 201 s each on 16 vCPUs (AMD EPYC, Intel Xeon).", "r²SCAN+rVV10 single point on a slab, with a search for lower electronic states, 2 runs (64 to 68 atoms): 391 to 550 s each on 16 vCPUs (AMD EPYC, Intel Xeon).", "optB88-vdW single point on a slab, with a search for lower electronic states, 2 runs (64 to 68 atoms): 158 to 175 s each on 16 vCPUs (AMD EPYC).", "RPBE single point on a slab, with a search for lower electronic states, 2 runs (64 to 68 atoms): 167 to 316 s each on 16 vCPUs (AMD EPYC, Intel Xeon).", "rev-vdW-DF2 force constants of an adsorbate by finite differences in the DFT code (68 atoms): 1,480 s on 16 vCPUs (Intel Xeon)."]}